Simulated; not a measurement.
{"formula": "CrSb2", "space_group": "Pnnm", "property": "surface energy and work function", "of": {"face": "(1 0 1)", "termination": "Sb, with Cr at 0.52 Å beneath it as cut"}, "method": {"name": "r²SCAN on a slab", "program": "dft", "known_error": "In our r²SCAN tests on four faces of Fe and Ni, work functions were 0.25 to 1.0 eV too low, and Fe's mean surface energy matched measurement; other magnets' are untested."}, "notes": ["The slab was started in the crystal's magnetic order, and no other was tried at the face.", "The surface stress is rough: in our test on one face of a metal, it went from 0.8 to 1.9 N/m with the mesh and the thickness.", "The moments are sizes, for each element's outermost atoms, however deep those lie. Each is within a sphere whose radius is about 0.4 of its atom's shortest bond, so a change in that bond at the face changes the value by that alone.", "The cut breaks 8.3 Cr–Sb (2.73 to 2.75 Å) and 4.1 Cr–Cr (3.32 Å) bonds per nm², for the two new faces together.", "The slab is bare and stoichiometric. A learned potential (PET-OMat) chose its cut and starting positions, from which r²SCAN relaxed it. A reconstruction may have been missed, and no other thickness was tried.", "The values leave out spin–orbit coupling.", "The remaining notes are on the crystal's structure and ground state.", "r²SCAN puts the magnetic metals Cr, Fe and Co too low in energy beside many of their compounds, so one that has been made can seem unstable, most of all where that element is among its competing phases.", "r²SCAN can give a metal moments that are too large, or that the real one lacks, and can choose the wrong order.", "r²SCAN's large moments on Cr made several metals' volumes over 5% too large in our tests."], "caution": "The crystal's structure or ground state is in some doubt; see the notes after the results.", "values": {"surface_energy_J_per_m2": 0.66, "work_function_eV": 4.39, "tensile_surface_stress_averaged_over_directions_N_per_m": -0.7, "outer_atoms_move_out_from_slab_middle_A": {"Sb": -0.16}, "moment_within_spheres_of_topmost_atoms_μB": {"Cr": 3.44}, "their_moment_within_spheres_in_the_crystal_μB": {"Cr": 3.1}}, "structure": {"cell": {"a": 6.086, "b": 6.952, "c": 3.323}, "sites": [["Cr", "2a", 0, 0, 0], ["Sb", "4g", 0.1766, 0.3649, 0]], "relaxed_in": "r²SCAN", "starting_structure": "a measured one from the Crystallography Open Database", "slab": {"atoms": 48, "thickness_A": 11.7, "surface_cell": {"a": 9.83, "b": 9.81, "gamma": 89.9}}}, "ground_state": {"method": "r²SCAN", "program": "dft", "energy_above_hull_meV_per_atom": 16, "magnetic_order": "antiferromagnetic"}, "notes_on_the_results": {"notes": ["The remaining notes are on the crystal's structure and ground state.", "In its magnetic order, a distortion strains the crystal by up to 0.2% and shifts atoms by up to 0.02 Å, which is averaged out in the structure that is given."]}, "run_times": {"this_property": ["The learned potential PET-OMat, first guess at the structure, which DFT may not use (12 atoms): 11 s on 4 vCPUs (AMD EPYC).", "The learned potential PET-OMat, screening and relaxations of candidate slabs, 3 runs (at most 96 atoms): from 36 s (1 face) to 7.1 min (14 faces) on 16 vCPUs, summing to 8.9 min.", "r²SCAN relaxation in a fixed cell, 4 runs (spin-polarised, cell with vacuum): from 64 s (36 atoms, 24 k-points, 5 steps) to 7.4 min (24 atoms, 36 k-points, 8 steps) on 16 vCPUs (AMD EPYC), summing to 12 min.", "r²SCAN single point, 7 runs (spin-polarised): from 43 s (12 atoms, 810 k-points) to 2.9 min (48 atoms, 36 k-points, cell with vacuum) on 16 vCPUs (AMD EPYC), summing to 11 min.", "Together these used 8.6 vCPU-hours.", "These runs were for 4 cuts of its faces together."]}}